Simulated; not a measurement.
{"formula": "HfMnZn4", "space_group": "F-43m", "property": "plasma frequency and Fermi velocity", "method": {"name": "r²SCAN", "program": "The DFT code and BoltzTraP2 26.3.1", "known_error": "In our tests on 28 metals, its plasma frequencies missed the measured ones by 13% in the median and were mostly too high, most of all in the magnets Fe and FeSn, at 1.7 and 2.6 times the measured."}, "notes": ["BoltzTraP2 interpolated the bands from 826 irreducible k-points. The sums over the Fermi surface are at 300 K, without spin–orbit coupling, averaged over magnetic domains. The plasma frequency is Drude's, unscreened. All electrons are taken to have one mean free path λ, which isn't calculated. Correlations that make electrons heavier are left out.", "These are the figures of the magnetic order that is given, and can change much with that order.", "The remaining notes are on the crystal's structure and ground state.", "r²SCAN can give a metal moments that are too large, or that the real one lacks, and can choose the wrong order."], "caution": "The crystal's structure or ground state is in some doubt; see the notes after the results.", "values": {"plasma_frequency_eV": 2.24, "rms_fermi_velocity_1e5_m_per_s": 2.84, "resistivity_times_mean_free_path_1e-16_ohm_m2": 30.7}, "structure": {"cell": {"a": 7.102}, "sites": [["Hf", "4a", 0, 0, 0], ["Mn", "4c", 0.25, 0.25, 0.25], ["Zn", "16e", 0.6248, 0.6248, 0.6248]], "relaxed_in": "r²SCAN", "starting_structure": "a calculated one from the Alexandria database"}, "ground_state": {"method": "r²SCAN", "program": "dft", "energy_above_hull_meV_per_atom": 53, "magnetic_order": "antiferromagnetic"}, "notes_on_the_results": {"notes": ["On their own k-mesh, these sums have 0.36 states per eV and atom at the Fermi level.", "The remaining notes are on the crystal's structure and ground state.", "A non-collinear magnetic order, of which none was calculated, is likely to be lower.", "In its magnetic order, a distortion shifts atoms by up to 0.02 Å, which is averaged out in the structure that is given."]}, "run_times": {"this_property": ["r²SCAN single point with band energies, 7 runs (12 atoms, 512 k-points, spin-polarised): from 19 s (bands at 58 k-points) to 1.9 min (bands at 826 k-points) on 16 vCPUs (AMD EPYC), summing to 6.9 min.", "BoltzTraP2, band interpolation and Boltzmann transport, 4 runs (12 atoms): from 6 s (12 bands, 58 irreducible k-points) to 9 s (14 bands, 826 irreducible k-points) on 4 vCPUs (AMD EPYC), summing to 27 s.", "Together these used 1.9 vCPU-hours."]}}